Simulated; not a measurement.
{"formula": "CaAl2", "space_group": "Fd-3m", "property": "the elastic constants, and the bulk, shear and Young's moduli", "method": {"name": "small strains, starting from the crystal as relaxed in LDA", "program": "our DFT code", "run_in": "LDA", "as_run": ["Our DFT code strained the relaxed crystal, in LDA."], "in_general": "The cell is strained slightly along each independent direction, its atoms are relaxed, and the elastic constants are read from the stresses, in the ground state's own method and magnetic order. The moduli are Hill's means for a dense polycrystal at 0 K. They say how a perfect crystal gives at first, and nothing of when it yields or breaks. Our DFT code, VASP or ABINIT gives the forces and stresses, and our own scripts fit the constants to them. Outside our DFT code they also relax the atoms, and they correct VASP's stress for its cutoff."}, "notes": ["Our DFT code strained the relaxed crystal, in LDA."], "values": {"bulk_modulus_in_GPa": 63, "shear_modulus_in_GPa": 46, "Young's_modulus_in_GPa": 111}, "structure": {"origin_choice": 2, "cell": {"a": 7.851}, "sites": [["Ca", "8a", 0.125, 0.125, 0.125], ["Al", "16d", 0.5, 0.5, 0.5]], "relaxed_in": "LDA", "starting_structure": "a measured one from the Crystallography Open Database"}, "notes_on_the_results": {"notes": ["Elastic constants in GPa (atoms relaxed under strains of about 2%): C₁₁ = 125, C₁₂ = 32.7, C₄₄ = 45.5.", "A polycrystal, by Hill's mean: bulk modulus 63.4 GPa, shear modulus 45.7 GPa, Young's modulus 111 GPa, Poisson's ratio 0.21."]}, "run_times": {"this_calculation": ["Our DFT code, LDA relaxation in a fixed cell for the elastic constants, 2 runs (6 atoms, 12×12×12 k-mesh): 4 s (2 steps) and 9 s (3 steps) on 16 vCPUs (AMD EPYC)."]}}